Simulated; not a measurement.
{"formula": "MoFeGe", "space_group": "F-43m", "property": "refractive index and optical absorption", "method": {"name": "r²SCAN by independent particles, moved to HSE06's gap, without excitons, local fields, phonons or spin–orbit coupling", "program": "dft", "known_error": "In our tests on 54 crystals with direct gaps over 1.2 eV, it missed the refractive index measured below the gap by 3% on average, while Abbe numbers were about a quarter too high, and absorption near the edge was often only half the measured."}, "notes": ["The onsets share the error of HSE06's gap. In our tests on eight compounds of Cr, Fe, Co or Ni without moments, HSE06's gap was always wider than the measured one, by 0.5 to 2.3 eV, about as much as it lay above plain r²SCAN's.", "The remaining notes are on the crystal's structure and ground state.", "r²SCAN puts the magnetic metals Cr, Fe and Co too low in energy beside many of their compounds, so one that has been made can seem unstable, most of all where that element is among its competing phases.", "In an intermetallic compound, boride, carbide or silicide of a transition metal, the gap in r²SCAN can be too wide as well as too narrow."], "caution": "Some of these results are doubtful; see the notes after them.", "values": {"refractive_index_at_long_wavelengths": 5.25, "electronic_permittivity": 27.6, "refractive_index_at_589_nm": 8.51, "abbe_number": null, "onset_of_direct_absorption_at_1_per_μm_eV": 1.33, "onset_above_band_gap_eV": 0.78, "onset_of_direct_absorption_at_10_per_μm_eV": 1.69, "direct_absorption_at_589_nm_per_μm": 110, "efficiency_of_an_ideal_solar_cell_0.5_μm_thick_by_direct_absorption_percent": 8.8}, "structure": {"cell": {"a": 5.581}, "sites": [["Mo", "4a", 0, 0, 0], ["Fe", "4c", 0.25, 0.25, 0.25], ["Ge", "4b", 0.5, 0.5, 0.5]], "relaxed_in": "r²SCAN", "starting_structure": "a calculated one from the Alexandria database"}, "ground_state": {"method": "r²SCAN", "program": "dft", "energy_above_hull_meV_per_atom": 70, "magnetic_order": "none"}, "notes_on_the_results": {"notes": ["Every transition is moved up by 0.46 eV, which makes the least direct gap 1.31 eV, as in HSE06. The band gap in HSE06 is 0.55 eV, and without phonons nothing is absorbed between the two.", "The transition across r²SCAN's least direct gap, at X, is weak: its Kane energy 2|p|²/m is 0.96 eV, as a mean over polarisations. The first transition at that point whose mean Kane energy is 1 eV or more lies 0.06 eV higher.", "Up to 8 eV, the mean ε₂, smoothed, has peaks of 76 at 2.1 eV, 29 at 3.6 eV and 11 at 6.8 eV.", "Light of 589 nm lies above the direct gap, so the index there is the real part of a complex one, which we haven't tested and which can change fast with the wavelength. The index doesn't rise from 656 nm to 486, where it is 8.08 and 4.23, so it has no Abbe number.", "Sunlight (AM1.5G) offers 64.8 mA/cm² above the band gap of 0.55 eV, of which a film 500 nm thick on a mirror, with no reflection at its front, absorbs 35.2 by direct transitions. With only the radiative loss of a perfect absorber with that gap, a film's efficiency would be 8.8%. With so indirect a gap a real film also absorbs with a phonon's help, as silicon does, and could be far more efficient.", "Spin–orbit coupling, which is left out, narrows the least direct gap by 0.07 eV, and may move the onsets by as much."]}, "run_times": {"this_property": ["HSE06 single point with band energies (3 atoms, 7×7×7 k-mesh, bands at 3 k-points): 10 s on 16 vCPUs (AMD EPYC).", "r²SCAN single point with independent-particle optics, 2 runs (3 atoms, 9×9×9 k-mesh): 6 s (1 k-point for the optics, 15 empty bands) and 15 s (21 empty bands) on 4 vCPUs (AMD EPYC).", "Together these used 4.1 vCPU-minutes."]}}